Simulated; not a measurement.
{"formula": "C18H18Cl2N2", "space_group": "P2_1/c", "property": "effective masses", "method": {"name": "r²SCAN+rVV10 without spin–orbit coupling or phonons, as the bare bands' conductivity masses, averaged over each edge's carriers at 300 K", "program": "The DFT code and BoltzTraP2 26.3.1"}, "notes": ["A carrier's mass is the harmonic mean over directions.", "The distance to the next band is the least at one k-point, among the states within 0.1 eV of the edge.", "Coordinates of k are in the reciprocal axes of the conventional cell.", "The remaining notes are on the crystal's structure and ground state.", "In a crystal of molecules, the gap in r²SCAN+rVV10 was typically 35 to 45% narrower than by G₀W₀ in our tests."], "values": {"electron_mass_mₑ": 4.6, "electron_masses_by_direction_mₑ": {"along b": 2.1, "at 21° from [101]": 7.1, "at 21° from [10−1]": 37}, "electron_density_of_states_mass_mₑ": 7.1, "effective_density_of_conduction_states_at_300_K_per_cm3": 4.7e+20, "conduction_bottom_at": "near k = (0.5, 0.42, 0)", "distance_to_the_next_conduction_band_eV": 0.0, "hole_mass_mₑ": 5.9, "hole_masses_by_direction_mₑ": {"at 19° from the normal to the ab plane": 4.1, "along b": 4.8, "at 19° from a": 18}, "hole_density_of_states_mass_mₑ": 6.1, "effective_density_of_valence_states_at_300_K_per_cm3": 3.8e+20, "valence_top_at": "zone-boundary point k = (0.5, 0, 0)", "distance_to_the_next_valence_band_eV": 0.0}, "structure": {"cell": {"a": 7.589, "b": 7.131, "c": 15.94, "beta": 114.91}, "sites": [["C", "4e", 0.0156, 0.0796, 0.0326], ["C", "4e", 0.1159, 0.7453, 0.5025], ["C", "4e", 0.1803, 0.5352, 0.7927], ["C", "4e", 0.2115, 0.1985, 0.1805], ["C", "4e", 0.2336, 0.1539, 0.2706], ["C", "4e", 0.2684, 0.1253, 0.6617], ["C", "4e", 0.3063, 0.205, 0.8369], ["C", "4e", 0.3421, -0.0096, 0.7304], ["C", "4e", 0.3607, 0.0289, 0.8192], ["H", "4e", 0.0483, 0.528, 0.8043], ["H", "4e", 0.1017, 0.6587, 0.947], ["H", "4e", 0.0813, 0.6802, 0.0536], ["H", "4e", 0.1534, 0.6318, 0.7357], ["H", "4e", 0.266, 0.6981, 0.5386], ["H", "4e", 0.2559, 0.0966, 0.5927], ["H", "4e", 0.2956, 0.5909, 0.8558], ["H", "4e", 0.3842, 0.6459, 0.2149], ["H", "4e", 0.4177, 0.574, 0.374], ["N", "4e", 0.1519, 0.0578, 0.1139], ["Cl", "4e", 0.3311, 0.249, 0.4491]], "relaxed_in": "r²SCAN+rVV10", "starting_structure": "a measured one from the Crystallography Open Database"}, "ground_state": {"method": "r²SCAN+rVV10", "program": "dft", "energy_above_hull_meV_per_atom": 238, "magnetic_order": "none"}, "notes_on_the_results": {"notes": ["The remaining notes are on the crystal's structure and ground state.", "Its volume ends 9% smaller than in the measured structure from which it began. The calculation leaves out thermal and zero-point expansion."], "on_the_method": {"known_error": "We have no test on crystals of molecules or on bands as narrow as its electrons' and holes', whose masses depend strongly on the functional, and whose real carriers often hop as small polarons."}}, "run_times": {"this_property": ["r²SCAN+rVV10 single point with band energies, 7 runs (80 atoms, 12 k-points): from 16 s (bands at 2 k-points) to 2.0 min (bands at 320 k-points) on 16 vCPUs (Intel Xeon), summing to 7.6 min.", "BoltzTraP2, band interpolation and Boltzmann transport (80 atoms, 6 bands, 470 irreducible k-points): 6 s on 4 vCPUs (AMD EPYC).", "Together these used 2.0 vCPU-hours."]}}